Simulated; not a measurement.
{"formula": "Pd14SnTe", "space_group": "P4/mmm", "property": "plasma frequency and Fermi velocity", "method": {"name": "r²SCAN", "program": "The DFT code and BoltzTraP2 26.3.1", "known_error": "In our tests on 28 metals, its plasma frequencies missed the measured ones by 13% in the median and were mostly too high, most of all in the magnets Fe and FeSn, at 1.7 and 2.6 times the measured."}, "notes": ["BoltzTraP2 interpolated the bands from 1377 irreducible k-points. The sums over the Fermi surface are at 300 K, without spin–orbit coupling. The plasma frequency is Drude's, unscreened. All electrons are taken to have one mean free path λ, which isn't calculated. Correlations that make electrons heavier are left out."], "values": {"plasma_frequency_eV": 3.55, "rms_fermi_velocity_1e5_m_per_s": 3.15, "resistivity_times_mean_free_path_1e-16_ohm_m2": 14.1, "lowest_plasma_frequency_eV": 3.42, "highest_plasma_frequency_eV": 3.8, "resistivity_times_mean_free_path_along_best_axis_1e-16_ohm_m2": 12.4, "resistivity_times_mean_free_path_along_worst_axis_1e-16_ohm_m2": 15.1}, "structure": {"cell": {"a": 5.739, "c": 7.569}, "sites": [["Pd", "1a", 0, 0, 0], ["Pd", "1c", 0.5, 0.5, 0], ["Pd", "2e", 0, 0.5, 0.5], ["Pd", "2f", 0, 0.5, 0], ["Pd", "8r", 0.2495, 0.2495, 0.2489], ["Sn", "1b", 0, 0, 0.5], ["Te", "1d", 0.5, 0.5, 0.5]], "relaxed_in": "r²SCAN", "starting_structure": "a calculated one from the Alexandria database"}, "ground_state": {"method": "r²SCAN", "program": "dft", "energy_above_hull_meV_per_atom": 30, "magnetic_order": "none"}, "notes_on_the_results": {"notes": ["The plasma frequency is 3.42 eV in the ab plane and 3.80 along c, with a root mean square of 3.55. On their own k-mesh, these sums have 0.76 states per eV and atom at the Fermi level.", "The resistivity times λ is 15.1 × 10⁻¹⁶ Ω m² in the ab plane and 12.4 along c, with a harmonic mean of 14.1."]}, "run_times": {"this_property": ["r²SCAN single point with band energies, 11 runs (16 atoms, 192 k-points): from 12 s (bands at 40 k-points) to 69 s (bands at 531 k-points) on 16 vCPUs, summing to 5.8 min.", "BoltzTraP2, band interpolation and Boltzmann transport, 5 runs (16 atoms, 14 bands): from 4 s (40 irreducible k-points) to 19 s (1,377 irreducible k-points) on 4 vCPUs (AMD EPYC), summing to 40 s.", "Together these used 95 vCPU-minutes."]}}